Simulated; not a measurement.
{"film": "amorphous In–Zn oxide (In:Zn = 2:1)", "defect": "one added H", "method": "Plane-wave PAW DFT in VASP 6.6.1, with the potentials In_d, Ga_d_GW, Zn, O and H, at 450 eV, in a periodic amorphous cell of about 72 metal atoms, made self-consistent at the one k-point (¼, ¼, ¼). Each run begins with a rough one in PBEsol, which in a charged cell gives a BRMIX warning, as it starts from neutral atoms. Every run is a single point at a structure that r²SCAN relaxed in our DFT code, in a cell that a learned potential had quenched. A defect's structure is a minimum from a search about one site. It needn't be the lowest there, nor its charge the stable one. The cell has one defect for about 100 O, and a uniform background cancels any charge. Its O are matched to the perfect film's by the least movement, which also names any vacant site, and a distance from the defect is from the nearest of that site and its H. r²SCAN and LAK are meta-GGAs, and HSE06 is a screened hybrid. A hyperfine coupling, as ESR or ENDOR sees it, is between the cell's one unpaired electron and a nucleus, with the atoms at rest, scalar relativity and no spin–orbit coupling. It has an isotropic (Fermi contact) part and a dipolar one, and its principal values include both. The core's polarisation is included for O, and left out for the metals. The nuclear g-factors are 5.586 for ¹H, −0.758 for ¹⁷O, 1.231 for ¹¹⁵In, 1.344 for ⁶⁹Ga and 0.350 for ⁶⁷Zn, from PySCF's table. An atom's spin is that within its own sphere, so the atoms' spins add up to less than one, and H's small sphere holds only about 37% of a neutral H atom's. The spread is the share of the atoms over which the spin lies, by the participation ratio of their spins' sizes. The pattern's standard deviation is that in field of all the ESR lines together, resolved splittings included, from the couplings of all the cell's In, Ga and H, taken as those isotopes, over all directions, at a g of 2 and in a much greater field. It isn't one line's width, and where one nucleus gives most of it, ESR may see separate lines. In, Ga and Zn count as bonded to O within 2.65, 2.35 and 2.5 Å, and to H within 2.45, 2.2 and 2.25, and H to O within 1.3.", "film's_making": "The film is modelled by 8 cubic, periodic and stoichiometric cells of 168 atoms, with no surface and no hydrogen of their own. A learned potential cooled each from a melt, at 30 K/ps from 1,900 to 700 K, at no pressure. Most compositions were cooled more slowly, but those like this one then tend to crystallise. r²SCAN relaxed the cells to zero pressure, though a cube keeps a shear stress of about 1 GPa, and aged them: it put a vacancy (neutral, and +2) or a proton at each O, or a hydride beside each metal atom, relaxed, undid that and relaxed again, and kept any form that was over 0.04 eV lower with no O–O or metal–metal bond. A wider search can still find lower ones. A sputtered or ALD film isn't made so, and its structure may differ.", "known_errors": "Such a form is almost never the stable one, and many sites have none. Of about 2,100, 99% lay over the mean of the two neighbouring charges in HSE06, and a neutral H atom by 1.7 to 3.2 eV. In eight small radicals in r²SCAN, each element's largest principal values were on average within 3% of those of PySCF with all electrons. In another, whose spin lies in a p orbital of O, r²SCAN's isotropic part there was 50% too large, and HSE06's 4%. At a Zn with spin in its d shell, the core's term that is left out can exceed the isotropic coupling. In six defects' cells in r²SCAN, four k-points moved the largest isotropic coupling by at most 3%, though in three the gap closed, so a larger cell, which wasn't tried, might not hold the electron so. LAK's and HSE06's values are at r²SCAN's structure, and would differ at their own. No second code has repeated a film.", "lab_check": "Against the largest principal values at ten nuclei, of interstitial Zn in ZnSe, H in CaF₂, muonium in MgO and the radicals ZnH, GaO and InO, HSE06's median miss was 5%, with eight within 30%, which passes our bars of 15% and three quarters. r²SCAN's was 5%, and LAK's 6%. But the only Ga and In among them, in GaO and InO, were 46 and 68% too small in HSE06, 30 and 44% in r²SCAN, and 10 and 12% in LAK. We found no measured coupling of a vacancy, or in a film.", "series": "Hyperfine couplings: added H atoms in amorphous In–Zn oxide (In:Zn = 2:1)", "cell": {"name": "cell 1, site 108", "atoms_with_no_defect": "In48 Zn24 O96", "side_Å": 13.05, "film's_density_g/cm³": 6.48}, "charge": "0", "hydrogen_is": "H on metal", "about_this_form": ["This form is a minimum in r²SCAN, but not in HSE06. Relaxing it in HSE06 in our DFT code led to another structure, with a move of 1.5 Å and a formation energy about 3.0 eV lower, whose highest electron lies in the conduction band. All values here, HSE06's included, are at r²SCAN's structure."], "electrons": "one fewer than O²⁻, OH⁻, H⁻ and H₂ need, as with a neutral H atom or a hole on O", "energy_over_the_mean_of_the_two_neighbouring_charges'_forms_(at_−1,_the_one_that_was_searched_as_H⁻_on_metal)_in_HSE06_in_dft,_which_is_positive_if_this_form_is_never_the_stable_one_eV": 2.02, "spin's_spread": {"r²SCAN": 0.033, "LAK": 0.033, "HSE06": 0.029}, "atom_with_the_most_spin_in_its_sphere": {"r²SCAN": "H 168", "LAK": "H 168", "HSE06": "H 168"}, "nuclei,_which_are_any_H_and_the_atoms_with_the_most_spin_or_contact_density": [{"nucleus": "¹H of atom 168", "neighbours_(and_how_many_O_each_metal_has)": "Zn at 1.72 Å (4 O); nearest O at 2.31 and 2.35 Å", "spin_in_s,_p_and_d": {"r²SCAN": "0.247 0.001 0.000", "LAK": "0.249 0.001 0.000", "HSE06": "0.269 0.000 0.000"}, "isotropic_coupling_MHz": {"r²SCAN": 957, "LAK": 957, "HSE06": 1020}, "principal_values_MHz": {"r²SCAN": [956, 957, 958], "LAK": [956, 957, 958], "HSE06": [1019, 1020, 1021]}}, {"nucleus": "¹⁷O of atom 133", "neighbours_(and_how_many_O_each_metal_has)": "Zn at 1.98 Å (5 O), Zn at 2.02 Å (4 O), In at 2.14 Å (5 O)", "from_the_defect_Å": 2.31, "in_the_perfect_film": "Zn at 1.94 Å (5 O), Zn at 1.95 Å (4 O), In at 2.10 Å (5 O)", "moved_from_there_Å": 0.31, "spin_in_s,_p_and_d": {"r²SCAN": "0.007 0.142 0.000", "LAK": "0.007 0.153 0.000", "HSE06": "0.007 0.146 0.000"}, "isotropic_coupling_MHz": {"r²SCAN": -57, "HSE06": -52}, "principal_values_MHz": {"r²SCAN": [-30, -30, -110], "LAK": [-36, -37, -117], "HSE06": [-25, -25, -107]}}, {"nucleus": "¹⁷O of atom 88", "neighbours_(and_how_many_O_each_metal_has)": "Zn at 1.93 Å (4 O), Zn at 2.01 Å (4 O), In at 2.19 Å (6 O), In at 2.34 Å (6 O)", "from_the_defect_Å": 2.45, "in_the_perfect_film": "Zn at 1.92 Å (4 O), Zn at 1.97 Å (4 O), In at 2.18 Å (6 O), In at 2.39 Å (6 O)", "moved_from_there_Å": 0.08, "spin_in_s,_p_and_d": {"r²SCAN": "0.004 0.070 0.000", "LAK": "0.005 0.073 0.000", "HSE06": "0.005 0.067 0.000"}, "isotropic_coupling_MHz": {"r²SCAN": -37.2, "LAK": -40.0, "HSE06": -35.7}, "principal_values_MHz": {"r²SCAN": [-23.5, -23.8, -64.3], "LAK": [-26.8, -27.2, -66.1], "HSE06": [-22.5, -22.8, -61.7]}}, {"nucleus": "⁶⁷Zn of atom 69", "neighbours": "O at 1.94, 2.01, 2.02 and 2.07 Å; H at 1.72 Å; nearest metal Zn at 2.99 Å", "from_the_defect_Å": 1.72, "in_the_perfect_film": "O at 1.95, 1.96, 1.97 and 2.04 Å; nearest metal Zn at 3.05 Å", "moved_from_there_Å": 0.07, "spin_in_s,_p_and_d": {"r²SCAN": "-0.006 0.003 0.074", "LAK": "-0.007 0.000 0.080", "HSE06": "-0.004 0.006 0.064"}, "isotropic_coupling_MHz": {"r²SCAN": -29.2, "LAK": -31.4, "HSE06": -23.5}, "principal_values_MHz": {"r²SCAN": [-10.4, -32.4, -44.7], "LAK": [-11.5, -34.8, -47.9], "HSE06": [-4.9, -27.7, -38.0]}}, {"nucleus": "¹¹⁵In of atom 30", "neighbours": "O at 2.06, 2.11, 2.12, 2.15 and 2.20 Å; nearest metal In at 3.13 Å", "from_the_defect_Å": 2.78, "in_the_perfect_film": "O at 2.05, 2.11, 2.12, 2.14 and 2.20 Å; nearest metal In at 3.12 Å", "moved_from_there_Å": 0.03, "spin_in_s,_p_and_d": {"r²SCAN": "-0.002 -0.002 0.000", "LAK": "-0.002 -0.002 0.000", "HSE06": "-0.002 -0.002 0.000"}, "isotropic_coupling_MHz": {"r²SCAN": -41.4, "LAK": -42.3, "HSE06": -41.4}, "principal_values_MHz": {"r²SCAN": [-40.5, -41.5, -42.1], "LAK": [-41.3, -42.6, -43.1], "HSE06": [-40.4, -41.6, -42.2]}}, {"nucleus": "⁶⁷Zn of atom 51", "neighbours": "O at 1.97, 1.97, 1.98, 2.17 and 2.27 Å; nearest metal Zn at 2.99 Å", "from_the_defect_Å": 2.39, "in_the_perfect_film": "O at 1.94, 1.98, 1.98, 2.15 and 2.26 Å; nearest metal Zn at 2.99 Å", "moved_from_there_Å": 0.02, "spin_in_s,_p_and_d": {"r²SCAN": "-0.003 -0.003 0.004", "LAK": "-0.003 -0.004 0.004", "HSE06": "-0.003 -0.003 0.003"}, "isotropic_coupling_MHz": {"r²SCAN": -12.5, "LAK": -12.6, "HSE06": -13.0}, "principal_values_MHz": {"r²SCAN": [-11.6, -12.8, -13.2], "LAK": [-11.6, -12.9, -13.2], "HSE06": [-12.2, -13.2, -13.6]}}, {"nucleus": "¹¹⁵In of atom 21", "neighbours": "O at 2.10, 2.14, 2.20, 2.23 and 2.25 Å; nearest metal In at 3.07 Å", "from_the_defect_Å": 3.64, "in_the_perfect_film": "O at 2.10, 2.11, 2.23, 2.23 and 2.28 Å; nearest metal In at 3.11 Å", "moved_from_there_Å": 0.11, "spin_in_s,_p_and_d": {"r²SCAN": "-0.001 0.000 0.000", "LAK": "-0.001 -0.001 0.000", "HSE06": "-0.001 0.000 0.000"}, "isotropic_coupling_MHz": {"r²SCAN": -26.8, "LAK": -38.8, "HSE06": -28.3}, "principal_values_MHz": {"r²SCAN": [-24.6, -27.5, -28.3], "LAK": [-36.4, -39.4, -40.5], "HSE06": [-26.0, -29.0, -29.8]}}], "ESR_pattern's_standard_deviation_mT": {"whole": {"r²SCAN": 18.6, "LAK": 18.8, "HSE06": 19.5}, "without_the_nucleus_that_adds_most": {"r²SCAN": 7.4, "LAK": 7.9, "HSE06": 7.0}}, "run_times": ["r²SCAN single point with spin, and hyperfine couplings, in VASP (169 atoms): 2,524 s on 16 vCPUs (AMD EPYC).", "LAK single point with spin, and hyperfine couplings, in VASP (169 atoms): 3,381 s on 16 vCPUs (Intel Xeon).", "HSE06 single point with spin, and hyperfine couplings, in VASP (169 atoms): 3,684 s on 32 vCPUs (Intel Xeon)."]}